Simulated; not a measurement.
{"formula": "SrAg2Al5", "space_group": "Immm", "property": "electric field gradients and quadrupole couplings", "method": {"name": "r²SCAN", "program": "dft", "known_error": "In our tests on 74 crystals, 83 quadrupole couplings of various elements lay typically 10% from the measured ones, and within 25% four times in five, though small ones can be far off."}, "notes": ["The gradients are for atoms at rest. Vzz is the tensor's principal value of largest size. A coupling is the size of eQVzz/h, for the isotope's tabulated quadrupole moment Q (Stone, IAEA, INDC(NDS)-0833, 2021). A site's number counts its element's sites in the structure's order."], "caution": "Some of these results are doubtful; see the notes after them.", "values": {"sites": {"Sr": {"Vzz_1e21_V_per_m2": 4.01, "asymmetry": 0.3, "isotope": "87Sr", "quadrupole_coupling_size_MHz": 29.6, "highest_NQR_line_MHz": 4.89}, "Ag": {"Vzz_1e21_V_per_m2": 1.41, "asymmetry": 0.52}, "Al1": {"Vzz_1e21_V_per_m2": -1.67, "asymmetry": 0.15, "Vzz_axis": "along c (towards a neighbouring Ag)", "isotope": "27Al", "quadrupole_coupling_size_MHz": 5.93, "highest_NQR_line_MHz": 1.77}, "Al2": {"Vzz_1e21_V_per_m2": -1.75, "asymmetry": 0.01, "Vzz_axis": "along b (towards a neighbouring Al)", "isotope": "27Al", "quadrupole_coupling_size_MHz": 6.22, "highest_NQR_line_MHz": 1.87}}}, "structure": {"cell": {"a": 4.171, "b": 7.497, "c": 10.139}, "sites": [["Sr", "2a", 0, 0, 0], ["Ag", "4j", 0.5, 0, 0.2499], ["Al", "2d", 0.5, 0, 0.5], ["Al", "8l", 0, 0.1839, 0.3573]], "relaxed_in": "r²SCAN", "starting_structure": "a calculated one from the Open Quantum Materials Database"}, "ground_state": {"method": "r²SCAN", "program": "dft", "energy_above_hull_meV_per_atom": 18, "magnetic_order": "none"}, "notes_on_the_results": {"notes": ["By Löwdin's projections, Al1's p orbital along the axis of Vzz holds 0.87 electrons, and the two across it 0.72 each on average; Al2's p orbital along the axis of Vzz holds 0.84 electrons, and the two across it 0.72 each on average. These counts move charge from anions to cations, so they compare only between sites with like neighbours, and to about 0.03 electron. In our tests an imbalance of under 0.2 electron followed the gradient poorly.", "At Sr and Ag, a coarser mesh of k-points may change the gradient by up to a quarter, or by 0.04 × 10²¹ V/m² where it is small."]}, "run_times": {"this_property": ["r²SCAN single point with electric field gradients, 2 runs (8 atoms): 5 s (1,215 k-points) and 11 s (2,560 k-points) on 16 vCPUs (AMD EPYC).", "r²SCAN single point (8 atoms, 540 k-points): 15 s on 4 vCPUs (AMD EPYC).", "Together these used 5.3 vCPU-minutes."]}}